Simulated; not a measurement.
{"what": "Modifying a surface, as before an etch: NH₂ replaced by F, on β-Si₃N₄(10-10) with 4.5 NH₂ and 4.5 NH per nm²", "coverage": "2 exchanges in the cell, which is 1.5 per nm², or 1/3 for each (1×1) cell of the unreconstructed face", "series": "The coverage changes, through 1, 2, 4 and 6 in the cell.", "method": "Plane-wave PAW DFT in our DFT code, with a smooth cutoff centred on 570 eV, a Γ-centred 2×2 mesh, a dipole correction, and Gaussian smearing of 0.02 eV, extrapolated to zero. Slabs and gases were relaxed in r²SCAN+rVV10. RPBE, rev-vdW-DF2 and HSE06 are single points on the r²SCAN+rVV10 structures and lattice, and of those only rev-vdW-DF2 has dispersion. The cell keeps the untreated lattice, so a modified layer can be strained. Energies have no zero-point, thermal or spin–orbit terms, and none is a barrier. Each slab's energy had a search for lower electronic states, spin-polarised ones included (a lighter one in HSE06). Each gas is the lowest of a few shapes, in each functional's own lowest spin, which needn't be the measured ground state.", "starting_surface": "H₃₀N₅₄Si₃₆, over 132.4 Å². The slab was cut from the bulk crystal, with six planes of Si. Its lowest layers are held at the bulk's places, and their cut bonds are capped with H. Its top was annealed with the learned potential PET-MAD-S 1.6, and r²SCAN+rVV10 then chose among several forms.", "search": "Basin hopping with short anneals, on the learned potentials PET-MAD-XS and PET-MAD-S (1.6), which have no spin, tried 4,696 structures, with the added atoms on the surface, in its bonds and beneath it. The lowest structures with other added elements were also tried here, first on a learned potential. The surface's own atoms could move, but none was added or lost beyond the exchange, which fixes only the net composition. A structure didn't count if a molecule had come off (but for a hydride that hydrogen bonds hold), if two like added atoms had bonded, if one lay among the held atoms, or if it stood over 6 Å above the starting top. DFT calculated 8 of them and relaxed 8, with PET-MAD-S choosing the optimiser's steps. The lowest in this cell needn't be the real surface's form, nor one that it can reach.", "known_errors": "This surface's values haven't been checked against measurements. On elemental metals, r²SCAN+rVV10 overbound 14 measured adatoms by a mean 12% of their bonds (0.41 eV), and RPBE erred by 5%. Against nine measured enthalpies of reactions among main-group gases, the bare electronic energies were off by a mean 2% (0.16 eV) in r²SCAN+rVV10, 8% in RPBE, 5% in rev-vdW-DF2 and 2% in HSE06. Against four of tungsten's fluorides, which also lack spin–orbit coupling, r²SCAN+rVV10 overbound by a mean 7% (0.9 eV). Removal energies haven't been checked against measurements, and aren't etch rates. They can jump by several eV between coverages, with how well the hole heals. Of about 1,600 whose remaining atoms another calculation also reached, a fifth were over 10% lower with the rest in its lowest known form. RPBE's removal energies can be far below the others'. In one test each on Si, TiN and HfO₂, relaxing the slabs in RPBE at its own volume raised them by 1, 5 and 19% (up to 0.65 eV), which closed under a fifth of that difference. A second search, twice as hard and from another seed, ended over 0.05 eV a cell above or below the first in 3 of 78 plain overlayers, and in 33 of 76 rebuilt layers. Those 33 differed by a median 3% of the mean reaction energy (0.04 eV), and four by over 10%. On the same structures and one k-point, VASP differed from our DFT code by a mean 0.7% in both 173 reaction energies (0.01 eV) and 100 removal energies (0.03 eV).", "lowest_structure_in_r²SCAN+rVV10": "The added atoms lie on the surface, and break none of its back bonds.", "reaction_energies_eV (negative is downhill)": [{"reaction": "NH₂(surface) + HF(g) → F(surface) + NH₃(g)", "mean_from_the_starting_surface": {"r²SCAN+rVV10": -1.15, "RPBE": -1.2, "rev-vdW-DF2": -1.06, "HSE06": -1.15}, "methods_on_its_sign": "they agree", "mean_from_1_to_2_in_the_cell": {"r²SCAN+rVV10": -1.14, "RPBE": -1.2, "rev-vdW-DF2": -1.05, "HSE06": -1.14}}, {"reaction": "NH₂(surface) + 1/2 F₂(g) → F(surface) + 1/2 N₂(g) + H₂(g)", "mean_from_the_starting_surface": {"r²SCAN+rVV10": -2.97, "RPBE": -3.09, "rev-vdW-DF2": -2.93, "HSE06": -2.94}, "methods_on_its_sign": "they agree"}], "the_modified_layer": {"about": "All in r²SCAN+rVV10, as means over each group. For the surface's own atoms, two numbers are the values before and after the modification. Bonds are judged by distance. A back bond joins two of the starting surface's atoms, other than H and terminal groups, and counts as broken once it's 25% longer or another atom has gone into it. ICOHP (more negative for a stronger covalent bond, and not a bond energy) and the bond order ICOBI come from our DFT code's own, still provisional projection, and compare only between bonds of the same elements. Bader's charges are left out where their basins are in doubt. Löwdin's depend on the projection, and show only trends.", "added_atoms": [{"atoms": "2 F, bonded to 1 Si", "height_over_those_Å": 1.61, "Bader_charge_e": -0.89, "Löwdin_charge_e": -0.5, "F–Si": {"length_Å": 1.615, "ICOHP_eV": -8.26, "ICOBI": 0.6}}], "lowest_and_highest_added_atom_over_the_starting_top_Å": [-0.71, -0.71], "mean_distance_to_the_nearest_like_added_atom_Å": {"F": 7.6}, "the_surface's_atoms": [{"atoms": "2 Si, bonded to 1 F of the added atoms", "rise_Å": -0.09, "Bader_charge_e": [3.21, 3.26], "change_of_Löwdin_charge_e": 0.12, "back_bonds_an_atom": {"before": 3.0, "kept": 3.0}, "kept_back_bonds": {"to": "N", "length_Å": [1.733, 1.71], "ICOHP_eV": [-8.15, -8.57], "ICOBI": [0.793, 0.831]}}], "broken_back_bonds_in_the_cell": 0}, "levels_eV": {"about": "The edges are the highest filled and lowest empty levels on the mesh, from the vacuum over the top face. The whole slab's are often states of its untreated back, so the upper half's take only levels with a third or more of their weight above about the starting slab's middle, and can jump by 1 eV or more as a level crosses that share. They are a thin slab's, which may be surface states, and aren't the bulk's ionisation energy or electron affinity.", "edges": {"r²SCAN+rVV10": {"before": {"whole_slab": [-4.79, -0.71], "upper_half": [-4.79, -0.71]}, "after": {"whole_slab": [-5.11, -0.74], "upper_half": [-5.11, -0.74]}}, "HSE06": {"before": {"whole_slab": [-5.43, -0.76], "upper_half": [-5.43, -0.76]}, "after": {"whole_slab": [-5.77, -0.77], "upper_half": [-5.77, -0.77]}}}, "rise_of_the_vacuum_level_over_the_held_atoms'_potential": {"r²SCAN+rVV10": 0.4, "RPBE": 0.39, "rev-vdW-DF2": 0.38, "HSE06": 0.42}}, "other_structures": {"others_that_r²SCAN+rVV10_relaxed_to_within_0.01_to_0.2_eV_a_cell": 6, "some_with_other_sites_or_bonds (which needn't be the next lowest)": [{"r²SCAN+rVV10_energy_above_this_one_eV_a_cell": 1.15, "added_atoms": "1 F bonded to 1 Si; 1 F bonded to 1 Si, with at least one of those over 0.6 Å above it. Broken bonds of the surface's own: 0."}]}, "structure": {"about": "Relaxed in r²SCAN+rVV10, in Cartesian Å, and without its 60 deepest atoms.", "cell": [[11.558, 0.0, 0.0], [-1.572, 11.451, 0.0], [0.0, 0.0, 29.0]], "added": ["F 3.44 7.16 10.36", "F 10.01 1.43 10.36"], "others": ["H 6.18 5.73 11.11", "H 1.19 0.00 11.11", "H 7.12 3.60 11.09", "H 0.55 9.33 11.09", "H 2.01 8.49 11.04", "H 8.57 2.77 11.04", "H 9.65 10.87 10.93", "H 4.66 5.14 10.93", "N 1.42 9.18 10.60", "N 7.98 3.45 10.60", "N -0.97 10.86 10.54", "N 5.59 5.13 10.54", "H 4.97 10.63 9.22", "H -0.02 4.91 9.22", "H 9.41 6.76 9.19", "H 4.42 1.03 9.19", "H 2.25 2.93 9.18", "H 7.24 8.65 9.18", "Si 1.34 9.22 8.89", "Si 7.91 3.49 8.89", "Si -0.87 11.09 8.84", "Si 5.70 5.37 8.84", "Si 3.52 7.30 8.76", "Si 10.09 1.57 8.76", "N 0.76 10.77 8.38", "N 7.33 5.05 8.38", "N 2.96 8.86 8.36", "N 9.53 3.13 8.36", "N 5.15 6.94 8.34", "N 0.15 1.22 8.34", "N 9.14 7.15 8.30", "N 4.15 1.43 8.30", "N 6.94 9.06 8.30", "N 1.95 3.33 8.30", "N 4.76 10.98 8.29", "N -0.23 5.25 8.29", "N 6.84 2.32 8.17", "N 0.27 8.04 8.17", "N 9.01 0.39 8.15", "N 2.45 6.11 8.15", "N 9.62 9.93 8.14", "N 4.62 4.21 8.14", "Si 5.20 2.63 7.68", "Si 10.19 8.36 7.68", "Si 7.37 0.74 7.68", "Si 0.81 6.46 7.68", "Si 7.99 10.26 7.67", "Si 2.99 4.53 7.67", "Si 3.24 0.35 7.31", "Si 8.23 6.08 7.31", "Si 3.86 9.90 7.30", "Si 10.43 4.18 7.30", "Si 6.05 7.99 7.30", "Si 1.06 2.26 7.30"]}, "run_times": ["r²SCAN+rVV10 relaxation of the starting surface in our DFT code, with other functionals' single points (120 atoms): 302 s on 16 vCPUs (AMD EPYC).", "r²SCAN+rVV10 relaxations of a gas in our DFT code, with other functionals' single points, 5 runs (2 to 4 atoms): 29 to 1,851 s each on 8 vCPUs (AMD EPYC).", "relaxations with the treatment undone, on the learned potential PET-MAD-S (1.6): 515 s on 16 vCPUs (Intel Xeon).", "HSE06 single points in our DFT code, from r²SCAN+rVV10's states, 2 runs (116 to 120 atoms): 30 to 31 s each on one H100.", "basin hopping on the learned potentials PET-MAD-XS and PET-MAD-S (1.6), 2 runs (116 atoms): 1,269 to 1,355 s each on 16 vCPUs (AMD EPYC).", "r²SCAN+rVV10 relaxations of a coverage's candidates in our DFT code, with other functionals' single points (116 atoms): 1,087 s on 16 vCPUs (AMD EPYC).", "relaxations with a learned potential, and not DFT, 2 runs (116 atoms): 2 s each on one shared H100.", "a look for atoms to remove, on the learned potential PET-MAD-S (1.6): 3 s on 16 vCPUs (Intel Xeon)."]}